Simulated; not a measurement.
{"formula": "C15H10Br2N2O2", "space_group": "P-1", "property": "Bader charges", "method": {"name": "r²SCAN+rVV10, with Bader's analysis of the density", "program": "our DFT code", "known_error": "In our tests on over 100 crystals, our DFT code's and VASP's mean charges of an element differed by 0.01 e in the median, and by about 0.3 e at most, in perchlorates, where our DFT code's match a calculation with all the electrons."}, "notes": ["Sites are numbered by element in the order of the structure's list, and are given only where an element's atoms differ by 0.05 e or more.", "A Bader charge is not an oxidation state: in a salt it's usually smaller, and in an alloy it also counts how the atoms share the space.", "Our own script averages the atoms' charges, and gives any maximum of the density on a bond between two like atoms of a non-metal or metalloid to those atoms.", "The remaining notes are on the crystal's structure and ground state.", "In a crystal of molecules, the gap in r²SCAN+rVV10 was typically 35 to 45% narrower than by G₀W₀ in our tests."], "values": {"mean_charges_e": {"C": 0.28, "H": 0.07, "O": -1.1, "N": -1.26, "Br": -0.07}, "charges_of_unlike_sites_e": {"C1": 0.85, "C2": -0.03, "C3": 0.54, "C4": 0.03, "C5": 0.55, "C6": 0.03, "C7": -0.11, "C8": -0.04, "C9": 0.03, "C10": 0.57, "C11": 0.03, "C12": 0.65, "C13": 0.57, "C14": -0.12, "C15": 0.65, "H1": 0.09, "H2": 0.03, "H3": 0.05, "H4": 0.04, "H5": 0.03, "H6": 0.09, "H7": 0.11, "H8": 0.08, "H9": 0.09, "H10": 0.07}, "mean_basin_volumes_Å3": {"C": 8.9, "H": 6.8, "O": 13.9, "N": 15.6, "Br": 37.2}}, "structure": {"cell": {"a": 6.919, "b": 9.922, "c": 10.601, "alpha": 83.06, "beta": 77.84, "gamma": 78.03}, "sites": [["C", "2i", 0.0509, 0.3393, 0.1589], ["C", "2i", 0.1609, 0.596, 0.7847], ["C", "2i", 0.1447, 0.1809, 0.0114], ["C", "2i", 0.1622, 0.1793, 0.7754], ["C", "2i", 0.1705, 0.1142, 0.1281], ["C", "2i", 0.195, 0.1136, 0.8962], ["C", "2i", 0.2158, 0.1005, 0.6714], ["C", "2i", 0.2092, 0.4209, 0.1644], ["C", "2i", 0.2537, 0.9725, 0.1426], ["C", "2i", 0.2808, 0.9696, 0.9046], ["C", "2i", 0.2826, 0.9006, 0.262], ["C", "2i", 0.3035, 0.9598, 0.6867], ["C", "2i", 0.3102, 0.8987, 0.0287], ["C", "2i", 0.365, 0.7626, 0.2616], ["C", "2i", 0.418, 0.697, 0.1457], ["H", "2i", 0.0943, 0.2878, 0.7664], ["H", "2i", 0.1725, 0.5838, 0.6823], ["H", "2i", 0.181, 0.519, 0.1065], ["H", "2i", 0.1966, 0.494, 0.835], ["H", "2i", 0.2017, 0.4412, 0.2646], ["H", "2i", 0.2656, 0.6603, 0.796], ["H", "2i", 0.2402, 0.9539, 0.3498], ["H", "2i", 0.3467, 0.8978, 0.6039], ["H", "2i", 0.3586, 0.3629, 0.1266], ["H", "2i", 0.4841, 0.5878, 0.1461], ["O", "2i", 0.0616, 0.3159, 0.0231], ["O", "2i", 0.1017, 0.2013, 0.2236], ["N", "2i", 0.3348, 0.8972, 0.7994], ["N", "2i", 0.3903, 0.7631, 0.0336], ["Br", "2i", 0.1679, 0.1754, 0.5058], ["Br", "2i", 0.4114, 0.6562, 0.4168]], "relaxed_in": "r²SCAN+rVV10", "starting_structure": "a measured one from the Crystallography Open Database"}, "ground_state": {"method": "r²SCAN+rVV10", "program": "our DFT code", "energy_above_hull_meV_per_atom": 321, "magnetic_order": "none"}, "notes_on_the_results": {"notes": ["The basins leave out 4% of the cell, where the density is under 0.001 electrons per bohr³."]}, "run_times": {"this_property": ["Our DFT code, r²SCAN+rVV10 single point with Bader charges (62 atoms, 60 k-points): 35 s on 16 vCPUs (AMD EPYC)."]}}